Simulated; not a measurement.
{"formula": "Zr4TiCo", "space_group": "P4/mcc", "property": "plasma frequency and Fermi velocity", "method": {"name": "r²SCAN", "program": "The DFT code and BoltzTraP2 26.3.1", "known_error": "In our tests on 28 metals, its plasma frequencies missed the measured ones by 13% in the median and were mostly too high, most of all in the magnets Fe and FeSn, at 1.7 and 2.6 times the measured."}, "notes": ["BoltzTraP2 interpolated the bands from 1397 irreducible k-points. The sums over the Fermi surface are at 300 K, without spin–orbit coupling. The plasma frequency is Drude's, unscreened. All electrons are taken to have one mean free path λ, which isn't calculated. Correlations that make electrons heavier are left out.", "The remaining notes are on the crystal's structure and ground state.", "r²SCAN puts the magnetic metals Cr, Fe and Co too low in energy beside many of their compounds, so one that has been made can seem unstable, most of all where that element is among its competing phases."], "structure": {"cell": {"a": 6.568, "c": 5.601}, "sites": [["Zr", "8m", 0.1853, 0.354, 0], ["Ti", "2a", 0, 0, 0.25], ["Co", "2c", 0.5, 0.5, 0.25]], "relaxed_in": "r²SCAN", "starting_structure": "a calculated one from the Alexandria database"}, "values": {"plasma_frequency_eV": 1.88, "rms_fermi_velocity_1e5_m_per_s": 1.73, "resistivity_times_mean_free_path_1e-16_ohm_m2": 26.6, "lowest_plasma_frequency_eV": 1.77, "highest_plasma_frequency_eV": 2.08, "resistivity_times_mean_free_path_along_best_axis_1e-16_ohm_m2": 24.2, "resistivity_times_mean_free_path_along_worst_axis_1e-16_ohm_m2": 28.0}, "ground_state": {"method": "r²SCAN", "program": "dft", "energy_above_hull_meV_per_atom": 136, "magnetic_order": "none"}, "notes_on_the_results": {"notes": ["The plasma frequency is 1.77 eV in the ab plane and 2.08 along c, with a root mean square of 1.88. On their own k-mesh, these sums have 0.90 states per eV and atom at the Fermi level.", "The resistivity times λ is 28.0 × 10⁻¹⁶ Ω m² in the ab plane and 24.2 along c, with a harmonic mean of 26.6."]}, "run_times": {"this_property": ["r²SCAN single point with band energies (12 atoms, 180 k-points, bands at 42 k-points): 43 s on 4 vCPUs (Intel Xeon).", "r²SCAN single point with band energies, 9 runs (12 atoms, 180 k-points): from 16 s (bands at 90 k-points) to 58 s (bands at 320 k-points) on 16 vCPUs (Intel Xeon), summing to 4.7 min.", "BoltzTraP2, band interpolation and Boltzmann transport, 5 runs (12 atoms): from 3 s (11 bands, 42 irreducible k-points) to 15 s (11 bands, 1,397 irreducible k-points) on 4 vCPUs (AMD EPYC), summing to 31 s.", "Together these used 80 vCPU-minutes."]}}